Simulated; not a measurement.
{"formula": "ZnSb2O6", "space_group": "P4_2/mnm", "property": "point defect", "of": {"defect": "Cl on O's site", "site": ["O", "4f", 0.3111, 0.3111, 0]}, "method": {"name": "r²SCAN supercell at one k-point, searched from several starting structures in PBEsol, corrected for its size, and set against HSE06's band edges", "program": "VASP 6.6.1, with our DFT code for the band edges and the permittivity, and pydefect 0.10.1 for the correction"}, "notes": ["Charges from +1 to −1 were calculated, in a supercell of 90 atoms whose images lie 10.4 Å apart. There, at one mean-value k-point, away from Γ, VASP relaxed twelve defect structures with PBEsol, and then, with r²SCAN, the best at each charge that the defect held. A relaxation stops, often at its first step in the second functional, once it is predicted to gain under 4 meV more in the first or 8 meV in the second, and that gain is counted. One that runs out of steps may have up to 50 meV left. The size correction (after Kumagai and Oba) uses a static permittivity of 10.0 to 12.6 by axis. Of two sites it is on the one that is lowest at a charge of +1, by 0.17 eV in PBEsol. Its other charges were started only there, and on another site its levels may differ.", "Cl₂ and O₂ are taken as no richer than at 1000 K and 1 bar, and all else is at 0 K.", "The remaining notes are on the crystal's structure and ground state.", "The gap of an oxide of Zn, Cd, In or tetravalent Sn in r²SCAN is often half the real one."], "caution": "Some of these results are doubtful; see the notes after them.", "values": {"host_band_gap_eV": 2.77, "stable_charges": [1, 0], "transition_levels": [{"charges": "+1/0", "above_valence_band_eV": 2.74, "below_conduction_band_eV": 0.02, "kind": "shallow donor"}], "formation_energy_with_fermi_level_at_valence_band_top_eV": {"+1": 0.11, "0": 2.85}, "formation_energy_with_fermi_level_in_mid_gap_eV": 1.49, "growth_for_these_energies": {"favours_the_defect": "most", "chemical_potentials_from_elements_at_0_K_eV": {"Cl": -1.2, "O": -1.82}, "in_equilibrium_with": ["Cl₂ gas at 1000 K and 1 bar", "solid ZnSb₂O₃Cl₂ from the Materials Project"]}}, "structure": {"cell": {"a": 4.682, "c": 9.294}, "sites": [["Zn", "2a", 0, 0, 0], ["Sb", "4e", 0, 0, 0.3322], ["O", "4f", 0.3111, 0.3111, 0], ["O", "8j", 0.3007, 0.3007, 0.3267]], "relaxed_in": "r²SCAN", "starting_structure": "a measured one from the Crystallography Open Database"}, "ground_state": {"method": "r²SCAN", "program": "our DFT code", "energy_above_hull_meV_per_atom": 0, "magnetic_order": "none"}, "notes_on_the_results": {"notes": ["Aligned by the mean electrostatic potential, HSE06's valence-band top lies 0.93 eV below r²SCAN's, and its conduction-band bottom 0.28 eV above r²SCAN's, whose gap is 1.56 eV with the supercell's settings. These values leave out spin–orbit coupling, which hardly changes the ground state's gap. Unless it is said below, a deep level stays put while those edges move, so its depth changes by that edge's shift.", "The level (+1/0) is shallow: no deeper state of its electron was found by a search that began in PBEsol, and a hydrogen-like model with a calculated band mass of 0.25 free-electron masses binds it by roughly 0.025 eV.", "At a charge of +1, it has 1 Zn at 2.25 Å, 2 Sb at 2.40 Å and 3 O at 2.71 Å, where O had 2 Sb at 2.00 Å, 1 Zn at 2.06 Å and 1 O at 2.50 Å, and lies 0.4 Å off the site.", "At a charge of −1 the extra electrons spread widely from each of the search's usual starting structures that settled in PBEsol, whose conduction band lies too low. So four distorted starting structures were relaxed again at a k-point where that band lies 0.97 eV higher. None gave a settled structure with those electrons localised in the gap. A DX centre isn't ruled out.", "Only the nearest neighbours are listed, so longer bonds may be left out. HSE06 often makes so wide a gap too narrow, by a few tenths of an eV or, in the widest, by over 2 eV, so levels may lie further from one edge or both than is given, and one just inside the true gap may be missed. The edges' error also passes into the formation energies of charged states, and of those with a shallow or localised carrier."], "on_the_method": {"known_error": "Twenty donors' levels were 0.15 eV from measured ones on average, but the seven deeper than 0.1 eV were 0.4 off and the worst 1.4; formation energies were 0.5 eV off for Schottky and Frenkel pairs, nearly all in halides, and a like calculation of neutral oxygen vacancies was 0.8 eV off."}}, "run_times": {"this_property": ["Our DFT code, r²SCAN single point (18 atoms, 75 k-points): 7 s on 4 vCPUs (Intel Xeon 6975P-C).", "Our DFT code, HSE06 single point with band energies (18 atoms, 75 k-points, bands at 2 k-points): 68 s on 16 vCPUs (AMD EPYC).", "Our DFT code, r²SCAN single point with band energies (18 atoms, 108 k-points, bands at 4 k-points): 11 s on 4 vCPUs (Intel Xeon Platinum 8488C).", "Our DFT code, r²SCAN DFPT Γ-point phonons, permittivity and Born charges with their ground state (18 atoms, 64 k-points, further k-points of its own for the field's response): 2.4 min on 4 vCPUs (AMD EPYC).", "pydefect, finite-size charge corrections, 12 runs: 2 to 3 s each on 4 vCPUs, summing to 28 s.", "Its runs, timed or not, include those on the perfect crystal, and any on an element, but not those behind its hull of competing phases."]}}